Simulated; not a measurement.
{"formula": "AgCuAl2O4", "space_group": "P-6m2", "property": "point defect", "of": {"defect": "Sr on Ag's site"}, "method": {"name": "DD-RSH-CAM supercell at one k-point, with the atoms held where r²SCAN left them after a search in PBEsol, and corrected for its size", "program": "VASP 6.6.1, with our DFT code for the band gap and the permittivities, and pydefect 0.10.1 for the correction", "known_error": "Seventeen donors' levels were 0.19 eV from measured ones on average, but the six deeper than 0.1 eV were 0.4 off and the worst 1.7."}, "notes": ["Charges from +1 to −1 were calculated, in a supercell of 96 atoms whose images lie 9.9 Å apart. There, at one mean-value k-point, away from Γ, VASP relaxed seven defect structures with PBEsol, and then, with r²SCAN, the best at each charge that the defect held. A relaxation stops, often at its first step in the second functional, once it is predicted to gain under 4 meV more in the first or 8 meV in the second, and that gain is counted. One that runs out of steps may have up to 50 meV left. The size correction (after Kumagai and Oba) uses a static permittivity of 7.4 to 10.7 by axis.", "The remaining notes are on the crystal's structure and ground state.", "r²SCAN binds monovalent Cu in oxides too weakly against divalent Cu and the metal, by about 0.1 eV for each Cu atom in our test against measurement. So it makes Cu₂O unstable against CuO and Cu, though the real one is stable.", "r²SCAN puts Cu's and Ag's filled d levels too high, so such a compound's gap is typically 0.8 to 1.5 eV too narrow, and can close."], "caution": "Some of these results are doubtful; see the notes after them.", "values": {"stable_charges": null, "transition_levels": null}, "structure": {"cell": {"a": 2.864, "c": 11.775}, "sites": [["Ag", "1a", 0, 0, 0], ["Cu", "1d", "1/3", "2/3", 0.5], ["Al", "2i", "2/3", "1/3", 0.2606], ["O", "2g", 0, 0, 0.1794], ["O", "2h", "1/3", "2/3", 0.3421]], "relaxed_in": "r²SCAN", "starting_structure": "a calculated one from the Open Quantum Materials Database"}, "ground_state": {"method": "r²SCAN", "program": "our DFT code", "energy_above_hull_meV_per_atom": 27, "magnetic_order": "none"}, "notes_on_the_results": {"notes": ["VASP then ran DD-RSH-CAM on three of the defect's structures and on the perfect cell, with the atoms held. Those are the states that were stable in r²SCAN or might become so, and the hybrid hasn't tested any other charge. The valence-band top is the perfect cell's highest level, moved by r²SCAN's step from its k-point to the true top, and the gap of 3.1 eV is DD-RSH-CAM's by our DFT code. DD-RSH-CAM's share of exact exchange falls from 100% at short range to 19% at long range, which is the inverse of the crystal's electronic permittivity, and is half way between at 0.3 Å. In our tests DD-RSH-CAM gives Cu₂O its measured gap, but makes those of CuCl, CuBr and CuI 0.5 to 0.8 eV too wide.", "Its levels in DD-RSH-CAM aren't settled, since at a charge of −1 a carrier has a wide orbital, which in so small a cell gains up to 0.3 eV too much by exchange with itself.", "Counting from the valence-band top, the study from r²SCAN's energies, in HSE06's gap of 2.3 eV, has (+1/0) not settled.", "These further numbers aren't settled. By DD-RSH-CAM's own states, at +1, 0 and −1, (+1/0) lies 0.54 eV below the conduction-band bottom, and (0/−1) lies 0.24 eV below the conduction-band bottom. The energy of an electron in a wide orbital depends on the cell. At its one k-point, the perfect crystal's lowest empty level lies 0.28 eV above the conduction-band bottom, and the electron gains up to 0.34 eV by exchange with itself."]}, "run_times": {"this_property": ["Our DFT code, r²SCAN DFPT permittivity and Born charges with their ground state (8 atoms, 300 k-points, further k-points of its own for the field's response): 16 s on 4 vCPUs (AMD EPYC).", "Our DFT code, RPA@r²SCAN dielectric matrix at one q-point with its ground state (8 atoms, 9 k-points, 751 empty bands, 150 eV screening cutoff): 13 s on 4 vCPUs (AMD EPYC).", "Our DFT code, DD-RSH-CAM single point (8 atoms, 300 k-points): 30 s on 16 vCPUs (AMD EPYC).", "Our DFT code, DD-RSH-CAM's screened stand-in single point with band energies (8 atoms, 300 k-points, bands at 4 k-points): 66 s on 16 vCPUs (AMD EPYC).", "Our DFT code, r²SCAN single point (8 atoms, 128 k-points): 7 s on 4 vCPUs (AMD EPYC).", "Our DFT code, HSE06 single point with band energies (8 atoms, 300 k-points, bands at 4 k-points): 55 s on 16 vCPUs (AMD EPYC).", "Our DFT code, r²SCAN single point with band energies (8 atoms, 300 k-points, bands at 4 k-points): 6 s on 4 vCPUs (AMD EPYC).", "Our DFT code, r²SCAN DFPT Γ-point phonons, permittivity and Born charges with their ground state (8 atoms, 300 k-points, further k-points of its own for the field's response): 18 s on 16 vCPUs (AMD EPYC).", "pydefect, finite-size charge corrections, 12 runs: 2 to 4 s each on 4 vCPUs, summing to 32 s.", "Its runs, timed or not, include those on the perfect crystal, and the semilocal search for the defect's structures."]}}